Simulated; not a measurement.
{"formula": "NbS3", "space_group": "P2_1/m", "property": "electron–phonon coupling and superconductivity", "method": {"name": "An attempt at harmonic phonons and their coupling to the electrons by linear response in PBEsol, without spin–orbit coupling", "program": "dft", "known_error": "In our tests on 33 superconductors, which were without spin–orbit coupling, it missed the measured transition temperatures by a factor of about two on average, and 19 values of λ that are inferred from experiment by a factor of 1.4."}, "notes": ["The second relaxation and the linear response have no dispersion forces.", "It's in PBEsol since the DFT code's linear response in r²SCAN could have outlasted the time that we give a run."], "structure": {"cell": {"a": 9.587, "b": 3.356, "c": 14.761, "beta": 107.66}, "sites": [["Nb", "2e", 0.0242, 0.25, 0.3814], ["Nb", "2e", 0.3384, 0.25, 0.0405], ["Nb", "2e", 0.3947, 0.25, 0.7036], ["S", "2e", 0.1274, 0.25, 0.5645], ["S", "2e", 0.4039, 0.25, 0.2236], ["S", "2e", 0.461, 0.25, 0.9053], ["S", "2e", 0.5836, 0.25, 0.4143], ["S", "2e", 0.7715, 0.25, 0.2527], ["S", "2e", 0.7719, 0.25, 0.6015], ["S", "2e", 0.8273, 0.25, 0.0691], ["S", "2e", 0.8405, 0.25, 0.9321], ["S", "2e", 0.932, 0.25, 0.7342]], "relaxed_in": "r²SCAN+rVV10", "starting_structure": "a calculated one from the Materials Project"}, "values": {"electron_phonon_coupling_lambda": null, "superconducting_temperature_K": null}, "ground_state": {"method": "r²SCAN+rVV10", "program": "dft", "energy_above_hull_meV_per_atom": 0, "magnetic_order": "none"}, "notes_on_the_results": {"notes": ["No value is given. Its phonons are real at the calculated wavevectors but come out imaginary between them, as they do in a crystal that is nearly unstable, or on a mesh that is too coarse. One such is 1.8i meV, at q = (0.5, 0, −0.5) in the reciprocal axes of the cell that is given, which may be a real instability or the interpolation's fault. There were 2 runs, in which the phonons' mesh, the k-points and the Fermi surface's mesh stood for supercells of the following widths. At 12, 35 and 94 Å, some phonons came out imaginary between the calculated wavevectors. At 14, 28 and 111 Å, the run couldn't be completed. For the linear response, the crystal was first relaxed again in PBEsol, where its volume is 2.1% smaller, its cell's proportions change by 3% and its atoms move by up to 0.14 Å."]}, "run_times": {"this_property": ["PBEsol single point (24 atoms, 24 k-points): 9 s on 4 vCPUs (AMD EPYC).", "PBEsol relaxation, 2 runs (24 atoms): 26 s (84 k-points, 11 steps) and 26 s (216 k-points, 5 steps) on 16 vCPUs (AMD EPYC).", "PBEsol DFPT electron–phonon coupling with its ground state, Boltzmann resistivity and Eliashberg equations, stopped early after an imaginary phonon (24 atoms, 108 k-points, 4-point q-mesh): 14 h on 60 vCPUs (Intel Xeon).", "PBEsol DFPT electron–phonon coupling with its ground state, Boltzmann resistivity and Eliashberg equations, unfinished (24 atoms, 48 k-points, 6-point q-mesh): 20 h on 60 vCPUs (Intel Xeon).", "Together these used 2033 vCPU-hours."]}}